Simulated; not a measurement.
{"formula": "C17H16ClN3O2", "space_group": "P-1", "property": "band gap", "method": {"name": "HSE06, without phonons or spin–orbit coupling, but for the values that name the coupling", "program": "dft", "known_error": ""}, "notes": ["HSE06's band edges were sought on its k-mesh, at points where the ground state's bands lie at or near their edges, and where its own levels pointed to a narrower gap. So a place that symmetry doesn't fix is usually taken from those bands, and is only rough.", "Coordinates of k are in the reciprocal axes of the conventional cell."], "values": {"band_gap_eV": 2.83, "gap_type": "indirect", "valence_top_at": "near k = (0.33, 0.2, 0)", "conduction_bottom_at": "zone-boundary point k = (−0.5, 0.5, 0.5)", "least_direct_gap_eV": 2.86, "least_direct_gap_at": "near k = (0.42, −0.5, 0.13)", "band_gap_with_spin_orbit_eV": 2.83}, "structure": {"cell": {"a": 6.841, "b": 9.088, "c": 13.292, "alpha": 101.3, "beta": 103.24, "gamma": 106.39}, "sites": [["C", "2i", 0.1425, 0.2421, 0.4791], ["C", "2i", 0.1636, 0.2096, 0.5773], ["C", "2i", 0.1693, 0.7398, 0.8676], ["C", "2i", 0.1888, 0.8807, 0.8393], ["C", "2i", 0.2024, 0.4006, 0.4734], ["C", "2i", 0.2333, 0.0213, 0.9188], ["C", "2i", 0.2446, 0.3345, 0.6733], ["C", "2i", 0.2429, 0.5802, 0.3663], ["C", "2i", 0.2465, 0.8622, 0.0473], ["C", "2i", 0.2602, 0.0129, 0.0276], ["C", "2i", 0.2689, 0.3086, 0.7786], ["C", "2i", 0.2837, 0.5261, 0.5679], ["C", "2i", 0.2834, 0.8502, 0.1536], ["C", "2i", 0.3042, 0.4913, 0.666], ["C", "2i", 0.2974, 0.1438, 0.1151], ["C", "2i", 0.3242, 0.9821, 0.2363], ["C", "2i", 0.3256, 0.129, 0.218], ["H", "2i", 0.0829, 0.1466, 0.4047], ["H", "2i", 0.0884, 0.4061, 0.0334], ["H", "2i", 0.1203, 0.0874, 0.5815], ["H", "2i", 0.1259, 0.6299, 0.8046], ["H", "2i", 0.1452, 0.644, 0.3962], ["H", "2i", 0.1662, 0.8812, 0.7564], ["H", "2i", 0.2191, 0.5705, 0.2811], ["H", "2i", 0.2299, 0.5492, 0.0058], ["H", "2i", 0.2761, 0.2647, 0.9523], ["H", "2i", 0.2814, 0.7366, 0.1678], ["H", "2i", 0.3021, 0.2591, 0.1028], ["H", "2i", 0.3308, 0.4148, 0.8477], ["H", "2i", 0.3309, 0.6493, 0.5657], ["H", "2i", 0.3463, 0.2287, 0.2841], ["H", "2i", 0.3698, 0.5888, 0.7394], ["H", "2i", 0.4116, 0.6437, 0.4106], ["O", "2i", 0.1779, 0.4199, 0.3737], ["O", "2i", 0.2331, 0.454, 0.0308], ["N", "2i", 0.1983, 0.7259, 0.9673], ["N", "2i", 0.2232, 0.1675, 0.7918], ["N", "2i", 0.2511, 0.1619, 0.8952], ["Cl", "2i", 0.378, 0.9686, 0.3677]], "relaxed_in": "r²SCAN+rVV10", "starting_structure": "a measured one from the Crystallography Open Database"}, "ground_state": {"method": "r²SCAN+rVV10", "program": "dft", "energy_above_hull_meV_per_atom": 251, "band_gap_eV": 2.19, "magnetic_order": "none"}, "notes_on_the_results": {"notes": ["Spin–orbit coupling doesn't change the gap in r²SCAN on this structure, and so is taken not to change HSE06's."]}, "run_times": {"this_property": ["HSE06 single point with band energies (78 atoms, 12 k-points, bands at 8 k-points): 56 s on 32 vCPUs (Intel Xeon).", "r²SCAN single point, 2 runs (78 atoms): 18 s (18 k-points) and 43 s (64 k-points) on 16 vCPUs (Intel Xeon).", "r²SCAN single point with band energies, 2 runs (78 atoms, 18 k-points): 37 s (bands at 39 k-points) and 67 s (bands at 95 k-points) on 16 vCPUs (Intel Xeon).", "r²SCAN+SOC single point with band energies (78 atoms, 18 k-points, with a search for the band edges over many further k-points): 48 s on 16 vCPUs (Intel Xeon).", "Together these used 87 vCPU-minutes.", "Of these, the runs added for a study of the band edges with spin–orbit coupling (methods run: r²SCAN, r²SCAN+SOC) used 57 vCPU-minutes.", "A calculation may also rest on runs that weren't added for it."]}}